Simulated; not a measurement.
{"formula": "YNi6As4", "space_group": "P-6m2", "property": "plasma frequency and Fermi velocity", "method": {"name": "r²SCAN", "program": "The DFT code and BoltzTraP2 26.3.1", "known_error": "In our tests on 28 metals, its plasma frequencies missed the measured ones by 13% in the median and were mostly too high, most of all in the magnets Fe and FeSn, at 1.7 and 2.6 times the measured."}, "notes": ["BoltzTraP2 interpolated the bands from 140 irreducible k-points. The sums over the Fermi surface are at 300 K, without spin–orbit coupling. The plasma frequency is Drude's, unscreened. All electrons are taken to have one mean free path λ, which isn't calculated. Correlations that make electrons heavier are left out."], "structure": {"cell": {"a": 6.824, "c": 3.736}, "sites": [["Y", "1a", 0, 0, 0], ["Ni", "3j", 0.5388, 0.4612, 0], ["Ni", "3k", 0.204, 0.796, 0.5], ["As", "1c", "1/3", "2/3", 0], ["As", "3k", 0.8125, 0.1875, 0.5]], "relaxed_in": "r²SCAN", "starting_structure": "a calculated one from the Alexandria database"}, "values": {"plasma_frequency_eV": 3.37, "rms_fermi_velocity_1e5_m_per_s": 3.76, "resistivity_times_mean_free_path_1e-16_ohm_m2": 17.3, "lowest_plasma_frequency_eV": 2.96, "highest_plasma_frequency_eV": 4.06, "resistivity_times_mean_free_path_along_best_axis_1e-16_ohm_m2": 12.3, "resistivity_times_mean_free_path_along_worst_axis_1e-16_ohm_m2": 21.9}, "ground_state": {"method": "r²SCAN", "program": "dft", "energy_above_hull_meV_per_atom": 69, "magnetic_order": "none"}, "notes_on_the_results": {"notes": ["The plasma frequency is 2.96 eV in the ab plane and 4.06 along c, with a root mean square of 3.37. On their own k-mesh, these sums have 0.42 states per eV and atom at the Fermi level.", "The resistivity times λ is 21.9 × 10⁻¹⁶ Ω m² in the ab plane and 12.3 along c, with a harmonic mean of 17.3."]}, "run_times": {"this_property": ["r²SCAN single point with band energies (11 atoms, 396 k-points, bands at 56 k-points): 41 s on 4 vCPUs (Intel Xeon).", "r²SCAN single point with band energies, 2 runs (11 atoms, 396 k-points): 14 s (bands at 140 k-points) and 20 s (bands at 320 k-points) on 16 vCPUs (AMD EPYC).", "BoltzTraP2, band interpolation and Boltzmann transport, 2 runs (11 atoms, 7 bands): 4 s (56 irreducible k-points) and 5 s (140 irreducible k-points) on 4 vCPUs (AMD EPYC).", "Together these used 12 vCPU-minutes."]}}